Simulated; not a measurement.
{"molecule": "TaO(NH2)3", "what": "The cross section and rate for the ionisation of triamidooxotantalum by electrons, with its polarisability, in the gas", "formula": "H6N3OTa", "ligands": {"NH2": "amido"}, "about": "Each species is calculated as one molecule in vacuum, in its lowest form found. Molecules are chosen to fill series, and some have never been made.", "series": ["The ions of MO(NH2)3, in the gas", "The ions of Ta(O)X3, in the gas", "The ions of TaO(NH2)ₙ, in the gas"], "method": {"structure": "The lowest form found of the neutral, a singlet, from starts that the learned potential OrbMol-v2 proposed. It was relaxed in ωB97X-D3(BJ), in PySCF.", "cross_section": "The binary-encounter-Bethe (BEB) model of Kim and Rudd (Phys. Rev. A 50, 3954), a formula with no fitted constant, on the binding and kinetic energies of Hartree–Fock orbitals from PySCF 2.15.1. Those are in def2-TZVP. The level with the largest share (100%) of the orbital that ωB97X-D3(BJ)'s ion lacks is moved to ωB97M-V's vertical ionisation energy, as is any that lies above that, and the others keep Hartree–Fock's energies, which are often too deep. The rates depend strongly on those levels, so they're rougher than the peak. It's the total over all the ions that a collision gives, but leaves out excitation followed by autoionisation. Orbitals of like energies are listed together. Atoms beyond Ne have that basis uncontracted, and SBKJC core potentials, after Huo and Kim (Chem. Phys. Lett. 319, 576). Ionisation from those cores is left out.", "on_G₀W₀'s_levels": "The same sum, on ωB97X-D3(BJ)'s orbitals in that basis, with their binding energies from PySCF's G₀W₀ (density-fitted, by analytic continuation), and with no level moved. Each estimates a band of the photoelectron spectrum, without spin–orbit coupling, though beyond about 20 eV a real band often breaks up into satellites. Levels that DFT puts deeper than 40 eV only keep DFT's energies, and are marked so. A level's make-up is Löwdin's, in the free atoms' orbitals.", "dipole_and_polarisability": "ωB97M-V without its VV10 term, in PySCF, with all electrons in x2c-TZVPPall and diffuse functions. The polarisability is the electronic part alone, from the dipole in small static fields."}, "checks_against_measurements": ["On 1 measured peak cross section of a transition metal's compound, BEB on Hartree–Fock's levels is off by 0.30 Å² (2.0%), but that is too few to judge. BEB on G₀W₀'s levels is off by 9.7%.", "The rates, and the cross sections away from the peak, aren't checked.", "On 23 measured first photoelectron bands of transition metals' compounds (mostly closed shells), G₀W₀ is off by a mean of 0.25 eV (2.6%) and at most 0.7 eV, which passes the limit of 5% that was set beforehand. Their deeper levels aren't checked.", "On 16 measured polarisabilities (of hydrides, halides, three metallocenes and OsO4), ωB97M-V is off by a mean of 0.31 Å³ (3.6%), which passes the limit of 6% that was set beforehand, as do its trends. It had no case like this one, so this counts as unchecked."], "doubts": ["Some of these results are doubtful; see the notes after them."], "vertical_ionisation_energy_eV": {"ωB97M-V": 9.19, "PBE0-D3(BJ)": 8.78, "r²SCAN-D4": 8.52, "B2GP-PLYP-D3(BJ)": 9.0, "CCSD(T)": 9.1}, "Hartree–Fock_orbitals_[binding_eV,kinetic_eV,electrons]": [[10.3, 42.1, 2, "moved to the ionisation energy"], [11.6, 38.7, 4], [12.6, 51.4, 4], [13.4, 63.5, 2], [15.2, 43.7, 4], [15.7, 39.5, 2], [17.8, 35.0, 6], [30.2, 50.9, 6], [32.0, 79.6, 2], [50.4, 46.1, 6], [89.0, 35.9, 2], [422.8, 601.9, 6], [558.2, 794.6, 2]], "BEB_cross_section_Å²": {"10 eV": 0.109, "12 eV": 0.446, "15 eV": 1.66, "20 eV": 4.33, "30 eV": 8.31, "50 eV": 11.8, "70 eV": 12.9, "100 eV": 12.8, "200 eV": 10.6, "500 eV": 6.41, "1000 eV": 3.94}, "its_peak": {"eV": 82, "Å²": 13.0}, "BEB_rate_coefficient_for_Maxwellian_electrons_m³_per_s": {"kT = 2 eV": {"value": 2.9e-16, "with_the_methods'_highest_and_lowest_ionisation_energies": [2.9e-16, 3.8e-16]}, "kT = 3 eV": {"value": 2.4e-15, "with_the_methods'_highest_and_lowest_ionisation_energies": [2.4e-15, 2.8e-15]}, "kT = 5 eV": {"value": 1.6e-14, "with_the_methods'_highest_and_lowest_ionisation_energies": [1.6e-14, 1.7e-14]}, "kT = 10 eV": {"value": 8.4e-14, "with_the_methods'_highest_and_lowest_ionisation_energies": [8.4e-14, 8.8e-14]}}, "on_G₀W₀'s_levels": {"G₀W₀_levels_[binding_eV,kinetic_eV,electrons,make-up]": [[9.2, 43.8, 2, "99% N 2p"], [10.4, 40.1, 4, "78% N 2p"], [11.3, 52.3, 4, "64% O 2p"], [11.6, 64.3, 2, "76% O 2p"], [13.6, 44.9, 4, "63% N 2p, 21% Ta 5d"], [14.1, 40.1, 2, "73% N 2p"], [16.5, 35.7, 6, "64% N 2p, 30% H 1s"], [26.0, 52.2, 6, "60% N 2s, 29% H 1s"], [26.4, 79.7, 2, "75% O 2s"], [45.2, 46.0, 6, "95% Ta 5p", "DFT's"], [79.4, 36.4, 2, "96% Ta 5s", "DFT's"], [391.5, 601.4, 6, "100% N 1s", "DFT's"], [521.9, 793.9, 2, "100% O 1s", "DFT's"]], "BEB_cross_section_Å²": {"10 eV": 0.0966, "12 eV": 0.811, "15 eV": 2.6, "20 eV": 5.85, "30 eV": 10.3, "50 eV": 14.1, "70 eV": 15.1, "100 eV": 14.9, "200 eV": 12.1, "500 eV": 7.25, "1000 eV": 4.43}, "its_peak": {"eV": 78, "Å²": 15.1}, "BEB_rate_coefficient_for_Maxwellian_electrons_m³_per_s": {"kT = 2 eV": 4.3e-16, "kT = 3 eV": 3.4e-15, "kT = 5 eV": 2.1e-14, "kT = 10 eV": 1.1e-13}, "agreement": "Its first level, at 9.25 eV, is 1% above ωB97M-V's vertical ionisation energy. Its peak is 17% above that on Hartree–Fock's levels, and its rate at kT = 3 eV is 45% above theirs."}, "in_ωB97M-V": {"dipole_moment_D": 3.89, "mean_polarisability_Å³": 10.6}, "atoms_in_ωB97X-D3(BJ)_Å": "Ta 0.000 0.000 0.000; O 0.716 0.889 -1.285; N -0.506 1.280 1.446; H -0.251 2.257 1.445; H -1.129 1.090 2.217; N 1.338 -1.322 0.669; H 2.224 -1.499 0.219; H 1.291 -1.827 1.542; N -1.617 -0.934 -0.707; H -1.994 -0.783 -1.631; H -2.112 -1.689 -0.255", "notes_on_the_results": {"doubts": ["In the reference determinant of B2GP-PLYP-D3(BJ), TaO(NH2)3⁺ at the neutral's structure is a mixture of spins (⟨S²⟩ is 0.90, against 0.75 for a pure doublet), which makes B2GP-PLYP-D3(BJ) less sure."]}, "run_times": ["ωB97X-D3(BJ) relaxations of a neutral species, with its vibrations, and its single points in four functionals and with spin–orbit coupling, and its ions at that structure, its Hartree–Fock orbitals and its dipole in small fields, in PySCF (11 atoms): 896 s on 8 vCPUs (Intel Xeon).", "ωB97X-D3(BJ) single points of a neutral and its cation, with the neutral's Hartree–Fock orbitals and G0W0 levels, in PySCF (11 atoms): 50 s on 4 vCPUs (Intel Xeon)."]}